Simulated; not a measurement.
{"formula": "PbY2O2", "space_group": "I4/mmm", "property": "Bader charges", "method": {"name": "r²SCAN, with Bader's analysis of the density", "program": "our DFT code", "known_error": "In our tests on over 100 crystals, our DFT code's and VASP's mean charges of an element differed by 0.01 e in the median, and by about 0.3 e at most, in perchlorates, where our DFT code's match a calculation with all the electrons."}, "notes": ["A Bader charge is not an oxidation state: in a salt it's usually smaller, and in an alloy it also counts how the atoms share the space.", "Our own script averages the atoms' charges, and gives any maximum of the density on a bond between two like atoms of a non-metal or metalloid to those atoms.", "Electrons between the atoms, as in an electride, count as an atom's unless the density has a maximum there.", "The values leave out spin–orbit coupling."], "values": {"mean_charges_e": {"Pb": -1.23, "Y": 2.06, "O": -1.44}, "mean_basin_volumes_Å3": {"Pb": 46.5, "Y": 14.9, "O": 13.5}}, "structure": {"cell": {"a": 3.822, "c": 14.132}, "sites": [["Pb", "2a", 0, 0, 0], ["Y", "4e", 0, 0, 0.329], ["O", "4d", 0, 0.5, 0.25]], "relaxed_in": "r²SCAN", "starting_structure": "a calculated one, made by putting other elements into a structure from the Materials Project or the Crystallography Open Database and relaxing it with the learned potential PET-OMat"}, "ground_state": {"method": "r²SCAN", "program": "our DFT code", "energy_above_hull_meV_per_atom": 0, "magnetic_order": "none"}, "run_times": {"this_property": ["Our DFT code, r²SCAN single point with Bader charges (5 atoms, 972 k-points): 11 s on 4 vCPUs (Intel Xeon)."]}}